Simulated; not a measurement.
{"material": "amorphous Y₀.₉Ta₀.₁O₁.₆ on monolayer MoSe₂", "family": "amorphous insulators on monolayer channels", "design": {"channel": "MoSe2", "host": "Y", "guest": "Ta", "share": 0.1, "nitrogen": 0}, "what": "one periodic stack of amorphous Y₀.₉Ta₀.₁O₁.₆ and monolayer MoSe₂, with two interfaces", "formula": "Mo12Ta4Y40H8O74Se24", "method": "A stack is periodic, with one perfect trigonal prismatic sheet of 12 formula units between the two faces of a film of the insulator. The film was melted and quenched alone by the learned potential PET-MAD, with every mass set to 25 u, and four hydrogens on each face, which extra anions balance (two H₂O in an oxide). Restraints kept it within 21 Å, the anions apart, and each hydrogen on an anion near its face. That potential, with D3's dispersion, laid the sheet on the film and set the stack's height. Then r²SCAN+rVV10 relaxed its atoms for up to about eight steps at Γ, and r²SCAN at one other k-point lined up the sheet and the film's middle by the potentials at their atoms. The insulator's edges are medians over 6 cells of the glass alone, which PET-MAD quenched and r²SCAN relaxed. They are from PBE0 with 1/ε∞ of exact exchange, in one snapshot of PET-MAD's zero-point and 300 K vibrations. The sheet is cut from the 2H crystal, as r²SCAN+rVV10 relaxes that. Its edges are the free sheet's in HSE06, each moved as spin–orbit coupling moves r²SCAN's. The code is our DFT code, but for the crystal, the spin–orbit shifts and the glass's ε∞, which are VASP's.", "check_against_measurements": {"summary": "This method failed its check, against 20 barriers for holes by photoemission on MoS₂ and WS₂ of one or more layers. A change of insulator was 1.31 eV off (root mean square), where 0.5 was allowed and predicting no change gives 1.28. The values were 1.0 eV off, and the worst, one each of TiO₂ and ZnO, 2.5 eV. Three changes of channel on silica were 0.95 eV off, against 0.57. Six conduction edges by internal photoemission were from 0.4 eV too low to 1.4 eV too high. These figures are from before hydrogen was tethered to the anions in the melt. The channel's gap, which the barrier for electrons subtracts, is unchecked, as are the density, the permittivity and the bonds.", "properties": {}}, "caveats": ["The barriers rest on the dipoles of the film's faces, which the potential and the assumed amount of hydrogen set, and the standard errors leave that out. The potential feels no long-range field, and nothing keeps a film unpolarised. So a stack's barriers are for the film's middle, between faces whose own can differ by 2 eV. An insulator that is grown on a sheet may meet it quite differently, and its screening of the sheet's gap isn't included.", "A stack has a gap if r²SCAN gives it over 0.3 eV at its one k-point. The others are averaged in, and the mean is unsound if they are the majority.", "By our own rule, a cell is partly crystallised if its cations' strongest Bragg peak is over half a perfect crystal's. Glassy ones have 0.15 to 0.4 of it, and some lie between.", "The hybrid's gaps of these glasses can miss those of real films by about 2 eV either way. Silica's is 9.9 eV against a measured 8.9 (Afanas'ev and Stesmans, 2000).", "The quick quench leaves defects in some films, such as molecules of water, or silicon with under four anions."], "this_stack": {"electron_barrier_ev": 2.541, "hole_barrier_ev": 1.392, "r2scan_gap_at_one_k_point_ev": 1.751}, "mean_of_all_stacks": {"electron_barrier_ev": 2.909, "hole_barrier_ev": 1.024, "percent_with_a_gap": 100.0}, "partly_crystallised": false, "strongest_bragg_peak_of_the_cations": 0.266, "closest_pair_across_without_hydrogen": {"atoms": "Se–O", "angstrom": 2.87}, "hydrogens_on_no_anion": 0, "oxygens_with_two_or_more_hydrogens": 0, "quench_ps": 14.1, "structure_from_learned_potential": {"lattice_angstrom": [[11.46, 0.0, 0.0], [-5.73, 9.924, 0.0], [0.0, 0.0, 24.319]], "sites_fractional": [["Mo", 0.1268, 0.6456, 0.0646], ["Se", 0.7942, 0.3118, 0.9962], ["Se", 0.7944, 0.3128, 0.1333], ["Mo", 0.2932, 0.979, 0.0638], ["Se", 0.9605, 0.6454, 0.9966], ["Se", 0.9606, 0.6456, 0.1329], ["Mo", 0.1292, 0.1455, 0.0648], ["Se", 0.7949, 0.8123, 0.9974], ["Se", 0.7937, 0.8119, 0.1328], ["Mo", 0.2934, 0.4783, 0.0661], ["Se", 0.9612, 0.1458, 0.9976], ["Se", 0.9605, 0.1453, 0.1308], ["Mo", 0.4592, 0.8108, 0.0663], ["Se", 0.1283, 0.4793, 0.9969], ["Se", 0.1258, 0.4788, 0.1329], ["Mo", 0.4608, 0.3133, 0.0646], ["Se", 0.1261, 0.9777, 0.9964], ["Se", 0.1283, 0.9791, 0.1328], ["Mo", 0.6274, 0.6449, 0.0649], ["Se", 0.2945, 0.3139, 0.9972], ["Se", 0.2944, 0.3114, 0.1337], ["Mo", 0.7925, 0.9773, 0.0649], ["Se", 0.4583, 0.6444, 0.9985], ["Se", 0.4619, 0.6452, 0.1339], ["Mo", 0.6285, 0.147, 0.0654], ["Se", 0.2947, 0.8116, 0.9965], ["Se", 0.2929, 0.8136, 0.1319], ["Mo", 0.7943, 0.4783, 0.0646], ["Se", 0.462, 0.1469, 0.9961], ["Se", 0.4594, 0.145, 0.1325], ["Mo", 0.961, 0.8121, 0.065], ["Se", 0.6275, 0.4791, 0.9963], ["Se", 0.6275, 0.4784, 0.1327], ["Mo", 0.9602, 0.3138, 0.0645], ["Se", 0.6232, 0.9769, 0.9988], ["Se", 0.6273, 0.9796, 0.1336], ["O", 0.1697, 0.1266, 0.5992], ["Y", 0.3953, 0.6625, 0.715], ["Y", 0.5229, 0.9393, 0.3972], ["O", 0.1277, 0.6942, 0.6892], ["O", 0.0672, 0.8562, 0.8197], ["O", 0.4934, 0.5125, 0.7255], ["O", 0.7514, 0.0157, 0.5538], ["O", 0.2417, 0.9323, 0.5533], ["O", 0.9946, 0.8386, 0.6213], ["O", 0.4125, 0.871, 0.7034], ["Y", 0.6321, 0.5023, 0.5173], ["O", 0.6632, 0.2059, 0.8272], ["Y", 0.4138, 0.6399, 0.5295], ["O", 0.285, 0.1737, 0.4967], ["O", 0.6151, 0.6783, 0.5496], ["Y", 0.7337, 0.397, 0.7888], ["Y", 0.7203, 0.8566, 0.4789], ["O", 0.3771, 0.2765, 0.2927], ["O", 0.9496, 0.1362, 0.7594], ["Y", 0.6032, 0.9387, 0.6191], ["Y", 0.932, 0.6243, 0.6397], ["Y", 0.2547, 0.3464, 0.6297], ["O", 0.5783, 0.6129, 0.3157], ["O", 0.7236, 0.5304, 0.6124], ["Y", 0.0462, 0.4664, 0.5328], ["O", 0.9739, 0.4237, 0.3729], ["O", 0.599, 0.7036, 0.8871], ["Y", 0.7671, 0.3316, 0.3116], ["O", 0.2501, 0.1357, 0.8755], ["Y", 0.7896, 0.7082, 0.3347], ["Y", 0.9751, 0.0959, 0.5568], ["Y", 0.4205, 0.2878, 0.7271], ["O", 0.3563, 0.3995, 0.547], ["Y", 0.0569, 0.795, 0.5096], ["O", 0.9634, 0.6827, 0.3512], ["O", 0.9884, 0.1421, 0.3678], ["Y", 0.4782, 0.4282, 0.3581], ["Y", 0.6591, 0.1462, 0.5136], ["O", 0.4154, 0.795, 0.58], ["Y", 0.2651, 0.8248, 0.6188], ["O", 0.694, 0.4467, 0.3636], ["O", 0.4878, 0.0625, 0.4632], ["Y", 0.5714, 0.063, 0.7441], ["Y", 0.1718, 0.2282, 0.316], ["O", 0.9391, 0.0486, 0.6499], ["Y", 0.8514, 0.1749, 0.8271], ["O", 0.4222, 0.9514, 0.8218], ["Y", 0.2489, 0.8753, 0.7613], ["Y", 0.887, 0.533, 0.4195], ["O", 0.8463, 0.8598, 0.2697], ["O", 0.2254, 0.4819, 0.4814], ["O", 0.1442, 0.0235, 0.3369], ["O", 0.7563, 0.7632, 0.7769], ["O", 0.8278, 0.626, 0.4834], ["O", 0.6223, 0.2314, 0.2533], ["O", 0.7248, 0.041, 0.4478], ["Ta", 0.0609, 0.5398, 0.7393], ["Ta", 0.0904, 0.0013, 0.6603], ["O", 0.452, 0.3149, 0.638], ["O", 0.5968, 0.3027, 0.5392], ["Y", 0.9455, 0.2509, 0.6804], ["Y", 0.342, 0.0953, 0.4235], ["O", 0.0801, 0.6178, 0.4639], ["Y", 0.4293, 0.6816, 0.3041], ["O", 0.7929, 0.5944, 0.836], ["Y", 0.5475, 0.8581, 0.8518], ["O", 0.1555, 0.4609, 0.7094], ["O", 0.7302, 0.0953, 0.6842], ["Y", 0.1181, 0.0996, 0.7946], ["Y", 0.8997, 0.2297, 0.4186], ["Y", 0.1749, 0.8454, 0.3408], ["O", 0.6174, 0.7884, 0.6753], ["O", 0.5916, 0.8801, 0.3235], ["O", 0.7469, 0.1604, 0.3507], ["O", 0.0714, 0.2158, 0.4766], ["O", 0.9938, 0.9169, 0.7319], ["O", 0.9204, 0.3791, 0.7763], ["O", 0.2541, 0.8996, 0.2536], ["O", 0.0501, 0.2045, 0.8574], ["O", 0.4691, 0.4597, 0.4515], ["O", 0.901, 0.6037, 0.7385], ["Y", 0.5717, 0.5803, 0.8125], ["Y", 0.5826, 0.5973, 0.6403], ["O", 0.073, 0.6471, 0.5759], ["O", 0.8864, 0.4111, 0.6583], ["O", 0.2915, 0.4733, 0.3452], ["O", 0.317, 0.6845, 0.2336], ["Y", 0.0321, 0.0124, 0.4186], ["O", 0.4589, 0.6846, 0.7984], ["Ta", 0.2775, 0.3305, 0.475], ["O", 0.2457, 0.9829, 0.6742], ["O", 0.2759, 0.2527, 0.4013], ["O", 0.3794, 0.5627, 0.631], ["O", 0.5259, 0.3616, 0.8144], ["O", 0.6804, 0.9815, 0.7869], ["Y", 0.66, 0.3137, 0.6315], ["O", 0.3222, 0.0978, 0.7778], ["O", 0.546, 0.096, 0.6004], ["O", 0.8191, 0.8657, 0.3922], ["Y", 0.4166, 0.1179, 0.2711], ["O", 0.9459, 0.9282, 0.5021], ["O", 0.8591, 0.3355, 0.4896], ["O", 0.7514, 0.0126, 0.8895], ["O", 0.154, 0.9069, 0.4324], ["Ta", 0.9026, 0.7348, 0.7882], ["O", 0.6072, 0.2703, 0.7197], ["Y", 0.3737, 0.1449, 0.5702], ["O", 0.3091, 0.7479, 0.3623], ["O", 0.1974, 0.1984, 0.7085], ["O", 0.5071, 0.7709, 0.4578], ["Y", 0.443, 0.1513, 0.8514], ["O", 0.1732, 0.6543, 0.791], ["O", 0.4077, 0.0322, 0.3517], ["O", 0.055, 0.3109, 0.5962], ["Y", 0.8069, 0.0122, 0.3169], ["Y", 0.1906, 0.5562, 0.4], ["Y", 0.7969, 0.9397, 0.7233], ["O", 0.9853, 0.1734, 0.2628], ["H", 0.9297, 0.9007, 0.2496], ["H", 0.2768, 0.8328, 0.2404], ["H", 0.2336, 0.609, 0.2216], ["H", 0.9815, 0.1772, 0.2233], ["H", 0.0897, 0.2266, 0.8933], ["H", 0.7948, 0.0047, 0.9219], ["H", 0.2146, 0.1373, 0.911], ["H", 0.67, 0.7263, 0.9134]]}, "structure_after_r2scan": {"lattice_angstrom": [[11.46, 0.0, 0.0], [-5.73, 9.924, 0.0], [0.0, 0.0, 24.319]], "sites_fractional": [["Mo", 0.0782, 0.5863, 0.0695], ["Se", 0.7456, 0.2526, 0.0013], ["Se", 0.746, 0.2523, 0.1385], ["Mo", 0.2446, 0.9195, 0.0692], ["Se", 0.9111, 0.5862, 0.0018], ["Se", 0.9114, 0.5849, 0.1388], ["Mo", 0.0791, 0.0847, 0.071], ["Se", 0.7469, 0.7526, 0.0031], ["Se", 0.7439, 0.751, 0.1389], ["Mo", 0.2453, 0.4199, 0.0708], ["Se", 0.9127, 0.0845, 0.003], ["Se", 0.9098, 0.0842, 0.1375], ["Mo", 0.4103, 0.7511, 0.0705], ["Se", 0.0794, 0.4197, 0.0016], ["Se", 0.078, 0.4204, 0.1384], ["Mo", 0.4129, 0.2541, 0.0701], ["Se", 0.078, 0.9192, 0.0016], ["Se", 0.08, 0.9188, 0.1394], ["Mo", 0.5782, 0.5845, 0.0697], ["Se", 0.2445, 0.2533, 0.0031], ["Se", 0.2459, 0.2529, 0.1393], ["Mo", 0.7428, 0.9173, 0.0704], ["Se", 0.4108, 0.5849, 0.0018], ["Se", 0.4133, 0.5859, 0.1388], ["Mo", 0.5799, 0.0859, 0.07], ["Se", 0.245, 0.7523, 0.0011], ["Se", 0.2438, 0.7536, 0.1373], ["Mo", 0.7444, 0.4181, 0.0701], ["Se", 0.4136, 0.0873, 0.0012], ["Se", 0.4124, 0.0863, 0.1375], ["Mo", 0.9129, 0.7532, 0.0708], ["Se", 0.5787, 0.4189, 0.0011], ["Se", 0.5789, 0.4193, 0.139], ["Mo", 0.9119, 0.2531, 0.0696], ["Se", 0.5754, 0.9164, 0.0023], ["Se", 0.5766, 0.9178, 0.1392], ["O", 0.1864, 0.149, 0.5955], ["Y", 0.4081, 0.6796, 0.7115], ["Y", 0.5463, 0.9599, 0.3943], ["O", 0.1435, 0.7167, 0.686], ["O", 0.0759, 0.879, 0.8204], ["O", 0.5084, 0.5316, 0.7241], ["O", 0.767, 0.032, 0.5534], ["O", 0.2639, 0.954, 0.5459], ["O", 0.0221, 0.8651, 0.6157], ["O", 0.4261, 0.8882, 0.7002], ["Y", 0.6434, 0.5167, 0.5156], ["O", 0.6724, 0.2212, 0.8222], ["Y", 0.4313, 0.6612, 0.5251], ["O", 0.3206, 0.2074, 0.4988], ["O", 0.6301, 0.6951, 0.5475], ["Y", 0.7452, 0.4149, 0.786], ["Y", 0.7403, 0.8722, 0.4762], ["O", 0.3894, 0.2943, 0.2894], ["O", 0.9647, 0.1523, 0.7587], ["Y", 0.6173, 0.9538, 0.6175], ["Y", 0.9492, 0.6522, 0.638], ["Y", 0.2707, 0.3682, 0.6252], ["O", 0.5958, 0.6242, 0.3153], ["O", 0.7414, 0.5502, 0.6104], ["Y", 0.0648, 0.4882, 0.5304], ["O", 0.983, 0.4389, 0.3707], ["O", 0.6003, 0.7212, 0.8864], ["Y", 0.7788, 0.3425, 0.3109], ["O", 0.2646, 0.1549, 0.8738], ["Y", 0.8082, 0.7342, 0.3307], ["Y", 0.9906, 0.1152, 0.554], ["Y", 0.4318, 0.3062, 0.7245], ["O", 0.3728, 0.4294, 0.5437], ["Y", 0.0685, 0.8137, 0.5072], ["O", 0.9744, 0.7003, 0.3504], ["O", 0.0055, 0.1646, 0.3655], ["Y", 0.4971, 0.437, 0.3565], ["Y", 0.681, 0.1636, 0.5142], ["O", 0.4304, 0.8136, 0.5771], ["Y", 0.2789, 0.8442, 0.6139], ["O", 0.7034, 0.4462, 0.3644], ["O", 0.5151, 0.0756, 0.4625], ["Y", 0.586, 0.0812, 0.7397], ["Y", 0.1885, 0.2506, 0.3138], ["O", 0.9558, 0.0665, 0.6479], ["Y", 0.8568, 0.1871, 0.8252], ["O", 0.4323, 0.968, 0.8162], ["Y", 0.2591, 0.8904, 0.7561], ["Y", 0.8977, 0.5503, 0.4173], ["O", 0.8763, 0.8892, 0.2665], ["O", 0.2409, 0.5015, 0.4774], ["O", 0.1469, 0.0335, 0.3273], ["O", 0.7716, 0.7849, 0.7772], ["O", 0.8383, 0.6442, 0.481], ["O", 0.6284, 0.2418, 0.2535], ["O", 0.7493, 0.0593, 0.4474], ["Ta", 0.0674, 0.5549, 0.7347], ["Ta", 0.1102, 0.0266, 0.6577], ["O", 0.4697, 0.3428, 0.6358], ["O", 0.615, 0.3195, 0.5396], ["Y", 0.966, 0.2677, 0.6802], ["Y", 0.3621, 0.1051, 0.4316], ["O", 0.0923, 0.6349, 0.4611], ["Y", 0.4468, 0.6936, 0.3064], ["O", 0.8027, 0.6088, 0.8344], ["Y", 0.5522, 0.8747, 0.8476], ["O", 0.1708, 0.482, 0.7084], ["O", 0.7494, 0.1133, 0.6829], ["Y", 0.1269, 0.1078, 0.7951], ["Y", 0.9163, 0.2476, 0.4176], ["Y", 0.1886, 0.8639, 0.3406], ["O", 0.6329, 0.8051, 0.6738], ["O", 0.6127, 0.8942, 0.3205], ["O", 0.7566, 0.1714, 0.3509], ["O", 0.0921, 0.2336, 0.4745], ["O", 0.0129, 0.9307, 0.7279], ["O", 0.9316, 0.3944, 0.7742], ["O", 0.2747, 0.9081, 0.2536], ["O", 0.0356, 0.1832, 0.8617], ["O", 0.4862, 0.4765, 0.4479], ["O", 0.9104, 0.6245, 0.7358], ["Y", 0.5825, 0.5985, 0.8109], ["Y", 0.5954, 0.6121, 0.6379], ["O", 0.0865, 0.6678, 0.5731], ["O", 0.9112, 0.44, 0.6619], ["O", 0.3056, 0.4854, 0.3465], ["O", 0.3173, 0.6756, 0.2377], ["Y", 0.0508, 0.0339, 0.4148], ["O", 0.4671, 0.6995, 0.7955], ["Ta", 0.2963, 0.35, 0.4719], ["O", 0.2727, 0.0143, 0.6667], ["O", 0.2896, 0.2566, 0.4004], ["O", 0.394, 0.583, 0.6295], ["O", 0.5363, 0.3775, 0.8111], ["O", 0.6935, 0.997, 0.7846], ["Y", 0.682, 0.3371, 0.6303], ["O", 0.3286, 0.1127, 0.7745], ["O", 0.5646, 0.1155, 0.6021], ["O", 0.8379, 0.8872, 0.3892], ["Y", 0.4225, 0.129, 0.2723], ["O", 0.9649, 0.9492, 0.4989], ["O", 0.878, 0.3517, 0.4898], ["O", 0.7336, 0.0433, 0.8939], ["O", 0.1666, 0.9251, 0.4295], ["Ta", 0.9147, 0.7524, 0.7881], ["O", 0.6187, 0.2881, 0.7167], ["Y", 0.3921, 0.1615, 0.5739], ["O", 0.3272, 0.765, 0.361], ["O", 0.208, 0.2153, 0.7043], ["O", 0.5285, 0.7896, 0.4537], ["Y", 0.4535, 0.1663, 0.8464], ["O", 0.1698, 0.6737, 0.7885], ["O", 0.4164, 0.0492, 0.354], ["O", 0.069, 0.33, 0.5944], ["Y", 0.8259, 0.0347, 0.3136], ["Y", 0.2009, 0.573, 0.3972], ["Y", 0.8127, 0.957, 0.7209], ["O", 0.0013, 0.2064, 0.2611], ["H", 0.9743, 0.939, 0.2659], ["H", 0.2945, 0.837, 0.2437], ["H", 0.2338, 0.5924, 0.2325], ["H", 0.9977, 0.2039, 0.2216], ["H", 0.0717, 0.2027, 0.8984], ["H", 0.7875, 0.0225, 0.9178], ["H", 0.2291, 0.1618, 0.9088], ["H", 0.6661, 0.7378, 0.9144]]}, "definitions": "The barrier for holes is the channel's valence edge less the insulator's, and that for electrons is the insulator's conduction edge less the channel's. By our own rule, the glass's valence edge passes over one filled level for every 20 anions, which in oxides usually puts it 0.2 to 0.7 eV under the highest, and with nitrogen can put it further. Its conduction edge passes over up to as many empty levels that are spread over fewer than ten atoms.", "run_times": ["r²SCAN and HSE06 on the channel in our DFT code, 2 runs (3 to 12 atoms): 10 to 58 s each on 16 vCPUs (AMD EPYC).", "melt, quench and vibrations of the glass with PET-MAD, 6 runs (99 atoms): 1,136 to 1,350 s each on 4 vCPUs (AMD EPYC, Intel Xeon).", "r²SCAN relaxation of the glass in our DFT code, 6 runs (99 atoms): 85 to 481 s each on 16 vCPUs (AMD EPYC, Intel Xeon).", "levels of the glass in our DFT code, once with HSE06 and twice with dielectric-dependent PBE0, 6 runs (99 atoms): 173 to 335 s each on 16 vCPUs (AMD EPYC).", "melt and quench of the film with PET-MAD, 16 runs (126 atoms): 772 to 1,404 s each on 4 vCPUs (AMD EPYC, Intel Xeon).", "relaxation of the sheet on the film with PET-MAD and D3, 16 runs (162 atoms): 324 to 1,175 s each on 4 vCPUs (AMD EPYC, Intel Xeon).", "r²SCAN+rVV10 relaxation of the stack in our DFT code, 16 runs (162 atoms): 83 to 150 s each on 16 vCPUs (AMD EPYC)."]}